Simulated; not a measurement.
{"formula": "SrBiO3", "space_group": "C2/c", "property": "point defect", "of": {"defect": "interstitial H"}, "method": {"name": "r²SCAN supercell at one k-point, searched from several starting structures in PBEsol, corrected for its size, and set against HSE06's band edges", "program": "VASP 6.6.1, with our DFT code for the band edges and the permittivity, and pydefect 0.10.1 for the correction"}, "notes": ["Charges from +1 to −1 were calculated, in a supercell of 60 atoms whose images lie 10.3 Å apart. There, at one mean-value k-point, away from Γ, VASP relaxed twelve defect structures with PBEsol, and then, with r²SCAN, the best at each charge that the defect held. A relaxation stops, often at its first step in the second functional, once it is predicted to gain under 4 meV more in the first or 8 meV in the second, and that gain is counted. One that runs out of steps may have up to 50 meV left. The size correction (after Kumagai and Oba) uses a static permittivity of 23 to 31 by axis.", "Only its likeliest places were calculated, so a lower one may have been missed. Only the nearest neighbours are listed, so longer bonds may be left out."], "caution": "Some of these results are doubtful; see the notes after them.", "structure": {"cell": {"a": 10.582, "b": 6.047, "c": 10.328, "beta": 109.21}, "sites": [["Sr", "8f", 0.1371, 0.2038, 0.6311], ["Bi", "4c", 0.25, 0.25, 0], ["Bi", "4e", 0, 0.276, 0.25], ["O", "8f", 0.0786, 0.2313, 0.0647], ["O", "8f", 0.1523, 0.4587, 0.8309], ["O", "8f", 0.1759, 0.027, 0.3736]], "relaxed_in": "r²SCAN", "starting_structure": "a calculated one from the Alexandria database"}, "values": {"host_band_gap_eV": 1.38, "stable_charges": [1, -1], "further_charges_may_be_stable": true, "transition_levels": [{"charges": "+1/-1", "above_valence_band_eV": 1.09, "below_conduction_band_eV": 0.3}], "formation_energy_with_fermi_level_at_valence_band_top_eV": {"+1": -0.03, "-1": 2.14}, "formation_energy_with_fermi_level_in_mid_gap_eV": 0.66, "growth_for_these_energies": {"chemical_potentials_from_elements_at_0_K_eV": {"H": -1.47}, "in_equilibrium_with": ["the phases into which the crystal would decompose, in its place", "solid Sr₄Bi₂O₉ (structure by analogy)", "solid SrBi₂O₄ from the Materials Project", "solid Sr₂Bi₂O₇ (structure by analogy)", "solid Sr(OH)₂ from the Materials Project"]}}, "ground_state": {"method": "r²SCAN", "program": "our DFT code", "energy_above_hull_meV_per_atom": 14, "magnetic_order": "none"}, "notes_on_the_results": {"notes": ["Aligned by the mean electrostatic potential, HSE06's valence-band top lies 0.37 eV below r²SCAN's, and its conduction-band bottom 0.12 eV above r²SCAN's, whose gap is 0.89 eV with the supercell's settings. These values leave out spin–orbit coupling, which narrows the ground state's gap by 0.07 eV. Unless it is said below, a deep level stays put while those edges move, so its depth changes by that edge's shift.", "The level (+1/−1) is where those two charges cross, but the charge 0 may be stable between them, since not every starting structure settled in the search for a distortion that traps its electron. The charge of −1 may not be stable at all, since the state at a charge of 0 may lie lower.", "At a charge of +1, it has 1 O at 1.02 Å. At a charge of −1, it has 1 O at 1.01 Å, and one O atom has moved 1.0 Å towards it.", "By these energies the crystal can't form from O₂ at 1000 K and 1 bar (−1.10 eV for O), so, of the growths that its competing phases allow, the one that needs the least of that gas is taken, whether or not it is the best. These energies put the crystal 11 meV per atom above its competing phases of other formulas, which is within the functional's error, so it is taken as level with them, which narrows the chemical potentials' range or fixes them. From H₂ gas at 1000 K and 1 bar, whatever else that would form, H⁺ costs −0.78 eV with the Fermi level at the valence-band top.", "Not every starting structure settled in the search for a distortion that traps an electron at a charge of +1, so a lower state at a charge of 0 may have been missed.", "These further numbers aren't settled. A state at a charge of 0 isn't counted, since a carrier might trap itself more deeply. If it is counted, then by r²SCAN's own states, at +1, 0 and −1, the metastable (+1/0) lies 0.15 eV below the conduction-band bottom.", "H is bonded at −1 as it is at +1, so it isn't a hydride there, and the two electrons are on the host.", "Steam and hydrogen's other gaseous compounds are counted only as solids at 0 K, so in a crystal that hydrogen reduces easily the true formation energy is higher. With the Fermi level less than 0.03 eV above the valence-band top its energy is below zero, so it would form until it had pushed the Fermi level back.", "The remaining notes are on the crystal's structure and ground state.", "The crystal lies 14 meV per atom above another structure of this formula, a measured one (COD 1008815) in space group P2_1/c.", "At its size, the gap in r²SCAN is typically 20 to 40% too narrow, by our tests, and can be under half the real one."], "on_the_method": {"known_error": "This sort of defect wasn't checked systematically, but donors' levels deeper than 0.1 eV were 0.4 eV from measured ones on average, and anion vacancies' 0.6 eV; formation energies were 0.5 eV off for Schottky and Frenkel pairs, nearly all in halides, and a like calculation of neutral oxygen vacancies was 0.8 eV off."}}, "run_times": {"this_property": ["Our DFT code, r²SCAN single point (20 atoms, 32 k-points): 10 s on 4 vCPUs (AMD EPYC).", "Our DFT code, HSE06 single point with band energies (20 atoms, 64 k-points, bands at 2 k-points): 3.6 min on 16 vCPUs (Intel Xeon).", "Our DFT code, r²SCAN single point with band energies (20 atoms, 64 k-points, bands at 4 k-points): 13 s on 4 vCPUs (AMD EPYC).", "Our DFT code, r²SCAN DFPT Γ-point phonons, permittivity and Born charges with their ground state (20 atoms, 72 k-points, further k-points of its own for the field's response): 2.0 min on 16 vCPUs (AMD EPYC).", "pydefect, finite-size charge corrections, 12 runs: 2 to 3 s each on 4 vCPUs, summing to 26 s.", "Its runs, timed or not, include those on the perfect crystal, and any on an element, but not those behind its hull of competing phases."]}}